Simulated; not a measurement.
{"formula": "HfTiFeRu", "space_group": "P4mm", "property": "relaxed structure and formation energy", "method": {"name": "r²SCAN", "program": "dft", "known_error": "On magnetic metals in our tests, it missed measured formation enthalpies by 0.08 eV per atom and volumes by 2% on average. Its competing phases and elements may have used any of our builds. Put on one zero, their energies agreed within 0.13 meV per atom in nine of ten, but about one magnetic run in fifty ended in another state."}, "notes": ["A learned potential took the relaxation's first steps, and DFT finished it. No distortion of lower symmetry was looked for, except any that an order of spins or orbitals brings, so the crystal may be unstable against one.", "The values with spin–orbit coupling rest on a further run, with no atom moved and the spins started along c. All the others leave it out.", "The hull is built from a list of measured and predicted phases of these elements, in the same method. Most of those were relaxed by a learned potential and then loosely by DFT, which in a few left the potential's cell as it was.", "In our tests the cohesive energies of 22 transition metals missed by 0.4 eV per atom on average, and a compound carries its elements' errors in proportion.", "The states at the Fermi level are averaged over about 0.1 eV.", "Our list of phases has no other structure of this formula, so none was compared.", "r²SCAN puts the magnetic metals Cr, Fe and Co too low in energy beside many of their compounds, so one that has been made can seem unstable, most of all where that element is among its competing phases. In our tests, the formation energies of CoSb, Co₂P, Zr₂Co, HfCo₂, FeGe, FeSi and Cr₃Si lay about 0.1 to 0.2 eV per atom above measured ones, but those of Pt's alloys with Cr or Fe (CrPt₃, FePt, FePt₃ and Fe₃Pt) lay about as far below.", "r²SCAN can give a metal moments that are too large, or that the real one lacks, and can choose the wrong order."], "structure": {"cell": {"a": 3.116, "c": 6.181}, "sites": [["Hf", "1a", 0, 0, 0], ["Ti", "1a", 0, 0, 0.4864], ["Fe", "1b", 0.5, 0.5, 0.2544], ["Ru", "1b", 0.5, 0.5, 0.7304]], "relaxed_in": "r²SCAN", "before_relaxation": {"source": "a calculated one from the Alexandria database", "space_group": "P4mm", "cell": {"a": 3.119, "c": 6.202}, "sites": [["Hf", "1a", 0, 0, 0], ["Ti", "1a", 0, 0, 0.4848], ["Fe", "1b", 0.5, 0.5, 0.2534], ["Ru", "1b", 0.5, 0.5, 0.7294]]}}, "values": {"formation_energy_eV_per_atom": -0.479, "energy_above_hull_meV_per_atom": 67, "cohesive_energy_eV_per_atom": 5.98, "band_gap_eV": 0.0, "states_at_fermi_level_per_eV_per_atom": 0.28, "unenhanced_sommerfeld_coefficient_mJ_per_K2_per_mol_of_atoms": 0.65, "density_g_per_cm3": 10.6, "volume_Å3_per_atom": 15.0, "magnetic_order": "antiferromagnetic", "kind_of_order_is_decided_in_this_method": true, "net_moment_μB_per_formula_unit": 0.0, "formation_energy_with_spin_orbit_eV_per_atom": -0.485, "band_gap_with_spin_orbit_eV": 0.0, "states_at_fermi_level_with_spin_orbit_per_eV_per_atom": 0.28, "dimensions_of_bonding": 3, "is_polar": true, "nearest_neighbours_Å": {"Ti–Fe": 2.63, "Ti–Ru": 2.67, "Hf–Fe": 2.71}, "neighbours": {"Hf": "4 Fe at 2.71 Å, 4 Ru at 2.76 Å, 2 Ti at 3.01 and 3.17 Å and 4 Hf at 3.12 Å", "Ti": "4 Fe at 2.63 Å, 4 Ru at 2.67 Å, 2 Hf at 3.01 and 3.17 Å and 4 Ti at 3.12 Å", "Fe": "4 Ti at 2.63 Å, 4 Hf at 2.71 Å, 1 Ru at 2.94 Å and 4 Fe at 3.12 Å", "Ru": "4 Ti at 2.67 Å, 4 Hf at 2.76 Å, 1 Fe at 2.94 Å and 4 Ru at 3.12 Å"}, "lowest_mixture_of_other_formulas": [{"formula": "TiFe", "space_group": "Pm-3m", "share_of_atoms": 0.5, "formation_energy_eV_per_atom": -0.228, "structure_is_from": "the Materials Project"}, {"formula": "HfRu", "space_group": "Pm-3m", "share_of_atoms": 0.5, "formation_energy_eV_per_atom": -0.864, "structure_is_from": "the Materials Project"}], "energy_above_that_mixture_meV_per_atom": 67}, "notes_on_the_results": {"notes": ["The formation energy is relative to hcp Hf, ω-Ti (lower in r²SCAN than its usual form), ferromagnetic bcc Fe and hcp Ru.", "Its electrons could fill whole bands, but these overlap the next by at least 0.95 eV."]}, "run_times": {"relaxation_and_ground_state": ["The learned potential PET-OMat, first guess at the structure, which DFT may not use (4 atoms): 8 s on 4 vCPUs (AMD EPYC).", "r²SCAN single point, 6 runs (spin-polarised): from 20 s (4 atoms, 144 k-points) to 70 s (4 atoms, 512 k-points, light settings) on 4 vCPUs (AMD EPYC), summing to 4.2 min.", "r²SCAN single point (16 atoms, 128 k-points, spin-polarised, light settings): 68 s on 16 vCPUs (AMD EPYC).", "r²SCAN relaxation, 2 runs (4 atoms, spin-polarised): 20 s (576 k-points, 6 steps) and 33 s (512 k-points, 8 steps) on 4 vCPUs (AMD EPYC).", "r²SCAN relaxation, 5 runs (spin-polarised): from 18 s (8 atoms, 256 k-points, 7 steps) to 46 s (8 atoms, 1,800 k-points, 5 steps) on 16 vCPUs (AMD EPYC), summing to 2.5 min.", "r²SCAN single point, 9 runs: from 7 s (4 atoms, 512 k-points, light settings) to 34 s (8 atoms, 726 k-points, spin-polarised) on 4 vCPUs (AMD EPYC), summing to 3.3 min.", "r²SCAN single point (8 atoms, 1,800 k-points, spin-polarised): 38 s on 16 vCPUs (AMD EPYC).", "r²SCAN single point with band energies (8 atoms, 1,800 k-points, bands at 198 k-points, spin-polarised): 45 s on 16 vCPUs (AMD EPYC).", "r²SCAN single point with density of states (8 atoms, 243 k-points, 1,944-point k-mesh for the density of states, spin-polarised): 16 s on 16 vCPUs (AMD EPYC).", "r²SCAN+SOC single point with density of states (8 atoms, 243 k-points, 1,944-point k-mesh for the density of states): 35 s on 16 vCPUs (AMD EPYC).", "Together these used 2.1 vCPU-hours."]}}